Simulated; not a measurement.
{"formula": "KHg2SeBr8", "space_group": "P-1", "property": "band gap", "method": {"name": "HSE06, without phonons or spin–orbit coupling, but for the values that name the coupling", "program": "dft", "known_error": "We have no test on such magnets, and in our tests on 44 magnetic insulators of 3d metals HSE06 missed the measured gap by 0.7 eV on average."}, "notes": ["Whether the gap is direct is judged in the zone of the magnetic cell, which is twice as large as the crystal's primitive cell and folds its bands.", "That is with the moments along c, and is only an estimate, since a magnet's band edges may be other states in the two methods.", "The remaining notes are on the crystal's structure and ground state.", "r²SCAN+rVV10 can choose the wrong magnetic order, or give one to a crystal that really has none."], "caution": "The crystal's structure or ground state is in some doubt; see the notes after the results.", "values": {"band_gap_eV": 1.25, "gap_type": "indirect", "least_direct_gap_eV": 1.41, "band_gap_with_spin_orbit_eV": 1.23, "sizes_of_the_largest_moments_within_atomic_spheres_μB": {"Se": 0.43}}, "structure": {"cell": {"a": 6.741, "b": 7.38, "c": 8.603, "alpha": 83.03, "beta": 69.58, "gamma": 88}, "sites": [["K", "1a", 0, 0, 0], ["Hg", "2i", 0.5163, 0.4869, 0.7385], ["Se", "1b", 0, 0, 0.5], ["Br", "2i", 0.2285, 0.8489, 0.6585], ["Br", "2i", 0.2844, 0.9042, 0.2345], ["Br", "2i", 0.2302, 0.3768, 0.5293], ["Br", "2i", 0.2451, 0.3877, 1.0114]], "relaxed_in": "r²SCAN+rVV10", "starting_structure": "a calculated one from the Alexandria database"}, "ground_state": {"method": "r²SCAN+rVV10", "program": "dft", "energy_above_hull_meV_per_atom": 85, "band_gap_eV": 0.58, "band_gap_with_spin_orbit_eV": 0.56, "magnetic_order": "antiferromagnetic"}, "notes_on_the_results": {"notes": ["The gap with spin–orbit coupling is HSE06's, less the 0.02 eV that the coupling takes from the gap in r²SCAN+rVV10 on this structure.", "The remaining notes are on the crystal's structure and ground state.", "The crystal's relaxation moved far from the starting structure."]}, "run_times": {"this_property": ["HSE06 single point with band energies (24 atoms, 12 k-points, bands at 7 k-points, spin-polarised): 74 s on 32 vCPUs (Intel Xeon)."]}}